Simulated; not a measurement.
{"formula": "RbLi2(NH2)3", "space_group": "Cmcm", "property": "Seebeck coefficient against doping and temperature", "of": {"carriers": "holes"}, "method": {"name": "Boltzmann equation at a constant relaxation time, on HSE06's bands with spin–orbit coupling, as our own script fitted them to its levels and r²SCAN's", "program": "The DFT code and BoltzTraP2 26.3.1", "known_error": "In our only tests with gaps over 1 eV in r²SCAN, on three oxides and TiCoSb, whose gaps reach 2.2 eV, it fell short of all 14 measured coefficients, typically by a third."}, "notes": ["BoltzTraP2 interpolated the bands from 143 k-points that symmetry leaves distinct, and misses further points near the edges by about 1 meV.", "Each mass is that of one parabolic band with as many holes and the same conductivity or Seebeck coefficient.", "While one sign of carrier conducts, the coefficient depends on how the relaxation time changes with energy, and not on its length. The second set of values has scattering in proportion to the density of states, which in doped crystals missed measurements by more, nearly always falling short, and sometimes had the wrong sign.", "The highest power factor is sought among the dopings of 10¹⁷ to 10²¹ per cm³ that give the coefficient the carriers' own sign, and leave the Fermi level within 0.5 eV of the gap.", "Doping only moves the Fermi level in the static crystal's bands, which is crude at 10²¹ per cm³. Phonon drag and polarons are left out, and whether the crystal can be so doped or so heated isn't calculated.", "The remaining notes are on the crystal's structure and ground state.", "The gap in r²SCAN+rVV10 is typically 20 to 30% too narrow, by our tests."], "caution": "Some of these results are doubtful; see the notes after them.", "structure": {"cell": {"a": 8.504, "b": 10.826, "c": 5.21}, "sites": [["Rb", "4c", 0, 0.2159, 0.25], ["Li", "8e", 0.3544, 0, 0], ["N", "4c", 0, 0.599, 0.25], ["N", "8g", 0.2249, 0.8979, 0.25], ["H", "8g", 0.0927, 0.6589, 0.25], ["H", "8g", 0.1144, 0.9348, 0.25], ["H", "8g", 0.202, 0.8056, 0.25]], "relaxed_in": "r²SCAN+rVV10", "starting_structure": "a calculated one from the Materials Project"}, "values": {"net_doping_per_cm3": [1e+18, 1e+19, 1e+20, 1e+21], "seebeck_coefficient_microvolt_per_K": {"300 K": [650, 452, 257, 83], "600 K": [719, 521, 323, 130], "900 K": [754, 556, 358, 162]}, "seebeck_coefficient_with_scattering_by_density_of_states_microvolt_per_K": {"300 K": [601, 404, 214, 87], "600 K": [705, 507, 312, 135], "900 K": [746, 548, 350, 156]}, "seebeck_coefficient_by_axis_microvolt_per_K": {"a": {"300 K": [664, 466, 270, 75], "600 K": [729, 531, 333, 144], "900 K": [783, 585, 387, 201]}, "b": {"300 K": [605, 407, 207, -9], "600 K": [656, 458, 259, 70], "900 K": [727, 529, 333, 176]}, "c": {"300 K": [654, 456, 261, 88], "600 K": [723, 525, 327, 132], "900 K": [754, 556, 358, 159]}}, "conductivity_over_relaxation_time_1e18_per_ohm_m_s": {"300 K": [0.014, 0.14, 1.4, 11], "600 K": [0.011, 0.11, 1.1, 9.8], "900 K": [0.01, 0.1, 0.99, 9.1]}, "conductivity_over_relaxation_time_by_axis_1e18_per_ohm_m_s": {"a": {"300 K": [0.0016, 0.016, 0.16, 1.3], "600 K": [0.0013, 0.013, 0.13, 1.2], "900 K": [0.0013, 0.013, 0.13, 1.3]}, "b": {"300 K": [0.0039, 0.039, 0.36, 1.4], "600 K": [0.002, 0.02, 0.19, 1.0], "900 K": [0.0014, 0.014, 0.13, 0.99]}, "c": {"300 K": [0.037, 0.37, 3.6, 30], "600 K": [0.031, 0.31, 3.0, 27], "900 K": [0.027, 0.27, 2.7, 25]}}, "fermi_level_below_the_valence_band_top_eV": {"300 K": [-0.14, -0.08, -0.01, 0.08], "600 K": [-0.33, -0.21, -0.08, 0.07], "900 K": [-0.53, -0.35, -0.17, 0.04]}, "conductivity_mass_in_electron_masses": {"300 K": [2.0, 2.0, 2.1, 2.6], "600 K": [2.5, 2.5, 2.5, 2.9], "900 K": [2.8, 2.8, 2.9, 3.1]}, "seebeck_mass_in_electron_masses": {"300 K": [3.4, 3.4, 3.3, 2.9], "600 K": [2.9, 2.9, 2.8, 2.5], "900 K": [2.5, 2.5, 2.5, 2.3]}, "highest_power_factor_over_relaxation_time_1e10_W_per_m_K2_s": {"300 K": 11, "600 K": 18, "900 K": 24}, "doping_at_that_power_factor_per_cm3": {"300 K": 3e+20, "600 K": 5e+20, "900 K": 8e+20}, "seebeck_coefficient_at_that_power_factor_microvolt_per_K": {"300 K": 166, "600 K": 181, "900 K": 181}, "gap_of_these_bands_eV": 3.51}, "ground_state": {"method": "r²SCAN+rVV10", "program": "dft", "energy_above_hull_meV_per_atom": 10, "magnetic_order": "none"}, "notes_on_the_results": {"notes": ["The bands are r²SCAN's, corrected by a fit to HSE06's own levels at 42 k-points. Near the edges the fit misses a point that is left out of it by about 1 meV, on average.", "The bands have a gap of 3.51 eV, against a gap of 2.67 eV in r²SCAN with spin–orbit coupling.", "Within 0.3 eV of their top, the valence bands have maxima at Γ (one valley) and at the zone-boundary point k = (0, 1, 0) (one valley, 0.22 eV lower). Here k is in the reciprocal axes of the conventional cell. Valleys with a barrier of under 15 meV between them count as one.", "The values without an axis are for grains of all orientations side by side. It can conduct under 5% as well along a and along b as it does at best, so the coefficient there is of little use."]}, "run_times": {"this_property": ["r²SCAN single point (24 atoms, 48 k-points): 9 s on 4 vCPUs (AMD EPYC).", "r²SCAN single point (24 atoms, 180 k-points): 6 s on 16 vCPUs (AMD EPYC).", "r²SCAN single point with band energies (24 atoms, 48 k-points, bands at 67 k-points): 7 s on 16 vCPUs (AMD EPYC).", "r²SCAN single point with band energies (24 atoms, 48 k-points, bands at 4 k-points): 4 s on 4 vCPUs (AMD EPYC).", "r²SCAN+SOC single point with band energies, 4 runs (24 atoms, 48 k-points): from 11 s (bands at 12 k-points) to 39 s (bands at 96 k-points) on 16 vCPUs (Intel Xeon), summing to 88 s.", "Gaussian-process model of a hybrid's correction to the bands, 3 runs: 1 s each on 4 vCPUs (AMD EPYC), summing to 3 s.", "HSE06+SOC single point with band energies, 2 runs (24 atoms, 36 k-points, light settings): 67 s (bands at 12 k-points) and 2.5 min (bands at 18 k-points) on 16 vCPUs (Intel Xeon).", "BoltzTraP2, band interpolation and Boltzmann transport (24 atoms, 5 bands, 143 irreducible k-points): 3 s on 4 vCPUs (AMD EPYC).", "BoltzTraP2, band interpolation and search for valleys (24 atoms, 5 bands, 143 irreducible k-points): 2 s on 4 vCPUs (AMD EPYC).", "Together these used 86 vCPU-minutes."]}}